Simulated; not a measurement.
{"formula": "Ba3YFe2O8", "space_group": "P-3m1", "property": "electric field gradients and quadrupole couplings", "method": {"name": "r²SCAN+U (U = 2.5 eV on Fe)", "program": "dft", "known_error": "In our tests on 74 crystals, none a known magnet or with a U, 83 quadrupole couplings lay typically 10% from the measured ones, but small ones can be far off, and in four salts with nearly degenerate d orbitals Fe's Mössbauer splittings were mostly 1.6 to 3 times too large."}, "notes": ["The gradients are for atoms at rest. Vzz is the tensor's principal value of largest size. A coupling is the size of eQVzz/h, for the isotope's tabulated quadrupole moment Q (Stone, IAEA, INDC(NDS)-0833, 2021). A site's number counts its element's sites in the structure's order.", "The gradients are those of the magnetic state, whose order, uneven filling of the orbitals or slight distortion can give a site a gradient or an asymmetry that the structure's symmetry forbids. Where it makes a site's atoms differ, the largest is given. An NQR line leaves out the hyperfine field of that order, which would split it.", "The remaining notes are on the crystal's structure and ground state.", "r²SCAN+U can choose the wrong magnetic order, or give one to a crystal that really has none."], "caution": "Some of these results are doubtful; see the notes after them.", "values": {"sites": {"Ba1": {"Vzz_1e21_V_per_m2": -12.1, "asymmetry": 0.0, "isotope": "137Ba", "quadrupole_coupling_size_MHz": 69.0, "highest_NQR_line_MHz": 34.5}, "Ba2": {"Vzz_1e21_V_per_m2": -8.64, "asymmetry": 0.0, "isotope": "137Ba", "quadrupole_coupling_size_MHz": 49.3, "highest_NQR_line_MHz": 24.6}, "Y": {"Vzz_1e21_V_per_m2": -5.64, "asymmetry": 0.0}, "Fe": {"Vzz_1e21_V_per_m2": -6.37, "asymmetry": 0.0}, "O1": {"Vzz_1e21_V_per_m2": 1.75, "asymmetry": 0.0, "Vzz_axis": "along c (towards a neighbouring Fe)", "isotope": "17O", "quadrupole_coupling_size_MHz": 1.09, "highest_NQR_line_MHz": 0.326}, "O2": {"Vzz_1e21_V_per_m2": 2.7, "asymmetry": 0.13, "Vzz_axis": "towards a neighbouring Fe", "isotope": "17O", "quadrupole_coupling_size_MHz": 1.67, "highest_NQR_line_MHz": 0.5}}}, "structure": {"cell": {"a": 5.952, "c": 7.536}, "sites": [["Ba", "1a", 0, 0, 0], ["Ba", "2d", "1/3", "2/3", 0.3442], ["Y", "1b", 0, 0, 0.5], ["Fe", "2d", "1/3", "2/3", 0.7875], ["O", "2d", "1/3", "2/3", 0.0231], ["O", "6i", 0.1698, 0.8302, 0.6824]], "relaxed_in": "r²SCAN+U (U = 2.5 eV on Fe)", "starting_structure": "a calculated one from the Alexandria database"}, "ground_state": {"method": "r²SCAN+U", "program": "dft", "energy_above_hull_meV_per_atom": 84, "magnetic_order": "ferromagnetic", "kind_of_order_is_decided_in_this_method": false}, "notes_on_the_results": {"notes": ["By Löwdin's projections, O1's p orbital along the axis of Vzz holds 1.60 electrons, and the two across it 1.70 each on average; O2's p orbital along the axis of Vzz holds 1.63 electrons, and the two across it 1.71 each on average. These counts move charge from anions to cations, so they compare only between sites with like neighbours, and to about 0.03 electron. In our tests an imbalance of under 0.2 electron followed the gradient poorly.", "At Ba1, Ba2, Y and Fe, a coarser mesh of k-points may change the gradient by up to a quarter, or by 0.04 × 10²¹ V/m² where it is small.", "The remaining notes are on the crystal's structure and ground state.", "The magnetic order is undecided, since the lowest states are too close to rank with confidence.", "The gap depends on the order: in r²SCAN+U and on the same k-points, another state, with opposed spins and no net moment, has a gap of 0.26 eV.", "The Fe ions lie on a symmetry axis and, by a rough count from the net moment, may have their d level partly filled. Uniform strains that split it led to no clearly lower state, but no run started from a Jahn–Teller distortion that alternates from ion to ion. So r²SCAN+U could have missed a gap that needs such a distortion, or an order of the orbitals or charges.", "The electrons with a U may settle in several states, and this is the lowest that a search found in this cell.", "The ground state's Fermi level lies about 0.1 eV below a gap of about 2.6 eV, with 1 hole between them for every 14 atoms.", "The crystal comes out as a metal with its U, which suits insulators: a U favours moments, and an order of charges or orbitals that would open a gap can be missed."]}, "run_times": {"this_property": ["r²SCAN+U single point with electric field gradients, 2 runs (14 atoms, spin-polarised): 38 s (525 k-points) and 62 s (972 k-points) on 16 vCPUs (Intel Xeon).", "r²SCAN+U single point (14 atoms, 576 k-points, spin-polarised): 24 s on 16 vCPUs (AMD EPYC).", "Together these used 33 vCPU-minutes."]}}